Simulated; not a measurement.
{"material": "amorphous Ta₅₇Zr₄₃ oxide", "family": "amorphous high-κ oxides", "design": {"base": "Zr", "second": "Ta", "second_percent": 57, "third": null, "third_percent": 0, "fourth": null, "fourth_percent": 0, "nitrogen": 0}, "nominal_atomic_percent": {"O": 69.56, "Ta": 17.35, "Zr": 13.09}, "method": "The learned potential PET-MAD-S 1.6 cooled 6 melts of about 101 atoms (starting temperature 4000 to 4500 K) at 89 to 98 K/ps, with its pressure corrected to DFT's, to 45% of their starting temperature, and then to 300 K in a few ps. r²SCAN+rVV10 then relaxed each glass's atoms and volume at 0 K. Springs kept the hot anions from pairing. So fast a quench leaves more disorder than a real glass has, and the composition may really crystallise or unmix. VASP then calculated the cells in r²SCAN+rVV10 at one k-point, without spin. A learned potential proposes how the ions follow a strain or a field, and directions in which it slides are pinned. That can leave one cell's modulus a fifth too high. The moduli are Voigt's averages, an upper bound. Neighbours are counted within 1.32 times the cation's usual distance to its three nearest anions, and their means are over the cations. The mean bond length averages each kind of bond's median. The formation energy is from the elements' crystals and molecules, with no correction. The electrons' responses are plain r²SCAN's. The spectrum is of independent electrons on a finer mesh, with the empty bands raised by HSE06's shift. Tauc's line is fitted where α is 30,000 to 200,000 per cm, and no gap is given where it ends well below the cells' lowest transitions. The index is at 633 nm, from ε∞ in a finite field, with that spectrum's dispersion.", "check_against_measurements": {"summary": "Against measurements on dense films and bulk glasses of oxides and oxynitrides, this method's mean error, and its root-mean-square error in a change, were: density 1% low and 5% (45 cases); Young's modulus 18% low and 21% (29 cases); index 1% high and 3% (34 cases); dielectric constant κ 3% low and 37% (76 cases); Tauc gap 13% low and 23% (31 cases, and 1 with no value). Over amorphous materials of all sorts, they were 1% high and 2% for 50 bond lengths, and 1% high and 13% for 53 coordination numbers. No formation energy or thermal conductivity was compared.", "properties": {"density": {"bar": "met", "least_change_taken_as_resolved": "12%"}, "Young's modulus": {"bar": "missed, with an error in a change of 21% (23% among films), against a bar of 11% and 64% for predicting no change", "least_change_taken_as_resolved": "26%"}, "refractive index": {"bar": "missed, with an error in a change of 4.1% among films, against a bar of 3.5% and 19% for predicting no change", "least_change_taken_as_resolved": "7%"}, "dielectric constant κ": {"bar": "missed, with an error in a change of 37% (45% among films), against a bar of 15% and 90% for predicting no change", "least_change_taken_as_resolved": "57%"}, "Tauc gap": {"bar": "missed, with an error in a change of 23%, against a bar of 9% and 39% for predicting no change", "least_change_taken_as_resolved": "26%"}, "mean bond length": {"bar": "missed, with an error in a change of 2.7% among films, against a bar of 2% and 22% for predicting no change", "least_change_taken_as_resolved": "4%"}, "mean coordination number": {"bar": "missed, with an error in a change of 13% (15% among films), against a bar of 10% and 69% for predicting no change", "least_change_taken_as_resolved": "17%"}}}, "known_limit": "In the comparison with measurements, five of nine films with much La or Zr had a calculated κ of 1.6 to 1.8 times the measured one, though two of LaLuO₃ had a third too little. So a rise in κ that comes from adding either may not be real.", "density_g_per_cm3": {"mean": 6.982, "standard_error": 0.092, "cells": 6}, "youngs_modulus_gpa": {"mean": 118.023, "standard_error": 6.532, "cells": 5}, "refractive_index": {"mean": 2.164, "standard_error": 0.025, "cells": 4}, "static_dielectric_constant": {"mean": 22.537, "standard_error": 1.413, "cells": 4}, "tauc_gap_ev": {"mean": 4.732, "standard_error": 0.074, "cells": 4}, "mean_coordination": {"mean": 6.076, "standard_error": 0.069, "cells": 6}, "mean_bond_length_angstrom": {"mean": 2.042, "standard_error": 0.008, "cells": 6}, "formation_energy_ev_per_atom": {"mean": -3.271, "standard_error": 0.012, "cells": 6}, "neighbours": {"O": {"Ta": {"number": 1.452, "median_distance_angstrom": 1.973}, "Zr": {"number": 1.206, "median_distance_angstrom": 2.125}}, "Ta": {"O": {"number": 5.792, "median_distance_angstrom": 1.973}}, "Zr": {"O": {"number": 6.456, "median_distance_angstrom": 2.125}}}, "spectrum": {"note": "Near and below the gap it includes the defect states that so fast a quench leaves.", "photon_energy_ev": [3.7, 4.2, 4.7, 5.2, 5.7, 6.2, 6.7, 7.2, 7.7], "epsilon_2": [0.0, 0.0, 0.013, 0.525, 2.086, 4.163, 5.558, 5.924, 5.734]}, "notes_on_the_results": {"remarks": ["Cell 2 gave no elastic constants. They came out unstable, which this method's noise can cause.", "HSE06's highest filled and lowest empty levels at Γ, which may be a defect's, lie 4.80, 4.47, 4.71, 4.90 eV apart in the cells. It puts the six levels on each side of the gap 1.08 eV further apart, on average, than r²SCAN does.", "Tauc's line is fitted to the cells' mean r²SCAN spectrum of independent electrons, raised by that much, where α is 30,000 to 200,000 cm⁻¹. α first reaches 10,000 cm⁻¹ at 4.90 eV and 100,000 cm⁻¹ at 5.45 eV.", "The cells' own indices are 2.193, 2.101, 2.215, 2.145, and those cells' mean density is 6.987 g/cm³."]}, "run_times": ["melt and quench on the learned potential PET-MAD-S 1.6 (with VASP's single points, to correct its pressure), 4 runs (102 atoms): 4,902 to 5,172 s each on 4 vCPUs (AMD EPYC).", "r²SCAN+rVV10 relaxation in VASP, 6 runs (98 to 102 atoms): 544 to 2,901 s each on 16 vCPUs (AMD EPYC).", "r²SCAN response to a field in VASP, 4 runs (98 to 102 atoms): 1,003 to 2,882 s each on 16 vCPUs (AMD EPYC, Intel Xeon).", "r²SCAN+rVV10 force constants in VASP, 4 runs (98 to 102 atoms): 520 to 809 s each on 16 vCPUs (AMD EPYC).", "r²SCAN+rVV10 elastic constants in VASP, 5 runs (98 to 102 atoms): 790 to 1,305 s each on 16 vCPUs (AMD EPYC, Intel Xeon).", "HSE06 levels in VASP, 4 runs (98 to 102 atoms): 275 to 381 s each on 16 vCPUs (AMD EPYC, Intel Xeon).", "r²SCAN optical spectrum in VASP, 4 runs (98 to 102 atoms): 503 to 1,409 s each on 16 vCPUs (AMD EPYC, Intel Xeon).", "r²SCAN+rVV10 elastic constants in VASP, with no result: 1,421 s on 16 vCPUs (AMD EPYC).", "melt and quench on the learned potential PET-MAD-S 1.6, 2 runs (98 to 102 atoms): 7,290 to 7,698 s each on 4 vCPUs (AMD EPYC)."]}